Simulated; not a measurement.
{"formula": "Na2S2", "space_group": "P-62m", "property": "Pockels effect", "method": {"name": "r²SCAN perturbation theory for χ⁽²⁾, the Raman tensors, the Born charges and the vibrations at Γ, in a clamped cell at 0 K and at low optical frequency", "program": "The DFT code, with our own scripts for combining those by Veithen, Gonze and Ghosez's formula", "known_error": "In our tests on three crystals whose gaps in r²SCAN are under 1.5 eV, CdSe's r was 0.9 times the measured one, GaAs's 1.4 times, and CuCl's had the wrong sign."}, "notes": ["r is in Voigt's notation, with x along a and z along c. Symmetry gives the entries that aren't listed, and all change sign in the inverted crystal.", "Each largest value is over all polarisations of the light and directions of the field. The field's sense, which isn't given, is the one that makes r positive, and its parts' signs follow that.", "A field E changes the refractive index n by −n³rE/2.", "The remaining notes are on the crystal's structure and ground state.", "The gap in r²SCAN is typically 20 to 30% too narrow, by our tests."], "values": {"largest_r_pm_per_V": 0.14, "largest_n3r_pm_per_V": 0.69, "largest_n3r_over_the_permittivity_along_the_field_pm_per_V": 0.13, "of_the_largest_r": {"light_polarised": "along a", "field": "along a", "electrons_part_pm_per_V": 0.14, "ions_part_pm_per_V": 0.0, "clamped_permittivity_along_the_field": 5.44, "vibrations_that_give_most": [{"frequency_cm-1": 163, "part_pm_per_V": 0.12, "kinetic_energy": "91% on Na"}, {"frequency_cm-1": 207, "part_pm_per_V": -0.1, "kinetic_energy": "64% on Na and 36% on S"}, {"frequency_cm-1": 212, "part_pm_per_V": -0.04, "kinetic_energy": "60% on Na and 40% on S"}]}, "r_pm_per_V": {"r11": 0.14}, "electrons_parts_pm_per_V": {"r11": 0.14}, "ions_parts_pm_per_V": {"r11": 0.0}, "refractive_indices_for_light_polarised": {"across c": 1.715, "along c": 2.133}}, "structure": {"cell": {"a": 7.587, "c": 5.364}, "sites": [["Na", "3f", 0.3102, 0, 0], ["Na", "3g", 0.644, 0, 0.5], ["S", "2e", 0, 0, 0.3016], ["S", "4h", "1/3", "2/3", 0.1999]], "relaxed_in": "r²SCAN", "starting_structure": "a calculated one from the Materials Project"}, "ground_state": {"method": "r²SCAN", "program": "dft", "energy_above_hull_meV_per_atom": 0, "magnetic_order": "none"}, "notes_on_the_results": {"notes": ["The electrons' response keeps r²SCAN's own gap, which is about 1.5 eV on its k-mesh, though a mesh can miss the band edges. The cell is clamped, as above its acoustic resonances, so the part that a piezoelectric strain adds is left out.", "The product n³r is largest for about the same light and field as r.", "The ratio of n³r to the clamped permittivity along the field is largest for about the same light and field as r."]}, "run_times": {"this_property": ["r²SCAN DFPT Raman tensors and χ⁽²⁾ with their ground state (12 atoms, 45 k-points, 288-point k-mesh for the density and further k-points of its own for the field's response): 89 s on 16 vCPUs (AMD EPYC).", "r²SCAN DFPT Γ-point phonons, permittivity and Born charges with their ground state (12 atoms, 80 k-points, 175-point k-mesh for the density and further k-points of its own for the field's response): 41 s on 16 vCPUs (AMD EPYC).", "Together these used 35 vCPU-minutes."]}}